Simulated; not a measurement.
{"formula": "BaAu6Sb2", "space_group": "P4/mmm", "property": "Bader charges", "method": {"name": "r²SCAN, with Bader's analysis of the density", "program": "our DFT code", "known_error": "In our tests on over 100 crystals, our DFT code's and VASP's mean charges of an element differed by 0.01 e in the median, and by about 0.3 e at most, in perchlorates, where our DFT code's match a calculation with all the electrons."}, "notes": ["Sites are numbered by element in the order of the structure's list, and are given only where an element's atoms differ by 0.05 e or more.", "A Bader charge is not an oxidation state: in a salt it's usually smaller, and in an alloy it also counts how the atoms share the space.", "Our own script averages the atoms' charges, and gives any maximum of the density on a bond between two like atoms of a non-metal or metalloid to those atoms.", "Electrons between the atoms, as in an electride, count as an atom's unless the density has a maximum there.", "The values leave out spin–orbit coupling."], "values": {"mean_charges_e": {"Ba": 1.38, "Au": -0.23, "Sb": 0.01}, "charges_of_unlike_sites_e": {"Au1": -0.08, "Au2": -0.12, "Au3": -0.3}, "mean_basin_volumes_Å3": {"Ba": 28.6, "Au": 21.1, "Sb": 27.6}}, "structure": {"cell": {"a": 4.749, "c": 9.325}, "sites": [["Ba", "1a", 0, 0, 0], ["Au", "1b", 0, 0, 0.5], ["Au", "1d", 0.5, 0.5, 0.5], ["Au", "4i", 0, 0.5, 0.325], ["Sb", "2h", 0.5, 0.5, 0.1751]], "relaxed_in": "r²SCAN", "starting_structure": "a calculated one from the Alexandria database"}, "ground_state": {"method": "r²SCAN", "program": "our DFT code", "energy_above_hull_meV_per_atom": 62, "magnetic_order": "none"}, "run_times": {"this_property": ["Our DFT code, r²SCAN single point with Bader charges (9 atoms, 432 k-points): 37 s on 4 vCPUs (Intel Xeon)."]}}